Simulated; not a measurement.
{"formula": "La5Zn2Ga5", "space_group": "C2/m", "property": "electric field gradients and quadrupole couplings", "method": {"name": "r²SCAN", "program": "dft", "known_error": "In our tests on 74 crystals, 83 quadrupole couplings of various elements lay typically 10% from the measured ones, and within 25% four times in five, though small ones can be far off."}, "notes": ["The gradients are for atoms at rest. Vzz is the tensor's principal value of largest size. A coupling is the size of eQVzz/h, for the isotope's tabulated quadrupole moment Q (Stone, IAEA, INDC(NDS)-0833, 2021). A site's number counts its element's sites in the structure's order.", "At La1, La2, La3 and Zn, a coarser mesh of k-points may change the gradient by up to a quarter, or by 0.04 × 10²¹ V/m² where it is small."], "caution": "Some of these results are doubtful; see the notes after them.", "values": {"sites": {"La1": {"Vzz_1e21_V_per_m2": 6.34, "asymmetry": 0.81, "isotope": "139La", "quadrupole_coupling_size_MHz": 31.6, "highest_NQR_line_MHz": 6.29}, "La2": {"Vzz_1e21_V_per_m2": 18.4, "asymmetry": 0.12, "isotope": "139La", "quadrupole_coupling_size_MHz": 91.7, "highest_NQR_line_MHz": 19.6}, "La3": {"Vzz_1e21_V_per_m2": 15.8, "asymmetry": 0.49, "isotope": "139La", "quadrupole_coupling_size_MHz": 78.8, "highest_NQR_line_MHz": 16.5}, "Zn": {"Vzz_1e21_V_per_m2": 6.34, "asymmetry": 0.25, "isotope": "67Zn", "quadrupole_coupling_size_MHz": 18.7, "highest_NQR_line_MHz": 5.54}, "Ga1": {"Vzz_1e21_V_per_m2": -2.93, "asymmetry": 0.65, "Vzz_axis": "towards a neighbouring Ga", "isotope": "69Ga", "quadrupole_coupling_size_MHz": 12.1, "highest_NQR_line_MHz": 6.46}, "Ga2": {"Vzz_1e21_V_per_m2": 4.44, "asymmetry": 0.02, "Vzz_axis": "towards a neighbouring Ga", "isotope": "69Ga", "quadrupole_coupling_size_MHz": 18.3, "highest_NQR_line_MHz": 9.17}, "Ga3": {"Vzz_1e21_V_per_m2": 4.34, "asymmetry": 0.56, "Vzz_axis": "at 90° to its shortest bond (to Zn)", "isotope": "69Ga", "quadrupole_coupling_size_MHz": 17.9, "highest_NQR_line_MHz": 9.44}}}, "structure": {"cell": {"a": 15.606, "b": 4.383, "c": 11.498, "beta": 128.86}, "sites": [["La", "2a", 0, 0, 0], ["La", "4i", 0.2987, 0, 0.3991], ["La", "4i", 0.3693, 0, 0.1923], ["Zn", "4i", 0.4068, 0, 0.7504], ["Ga", "2c", 0, 0, 0.5], ["Ga", "4i", 0.0722, 0, 0.3472], ["Ga", "4i", 0.3154, 0, 0.8804]], "relaxed_in": "r²SCAN", "starting_structure": "a calculated one from the Alexandria database"}, "ground_state": {"method": "r²SCAN", "program": "dft", "energy_above_hull_meV_per_atom": 83, "magnetic_order": "none"}, "notes_on_the_results": {"notes": ["By Löwdin's projections, Ga1's p orbital along the axis of Vzz holds 0.73 electrons, and the two across it 0.74 each on average; Ga2's p orbital along the axis of Vzz holds 0.80 electrons, and the two across it 0.94 each on average; Ga3's p orbital along the axis of Vzz holds 0.76 electrons, and the two across it 0.86 each on average. These counts move charge from anions to cations, so they compare only between sites with like neighbours, and to about 0.03 electron. In our tests an imbalance of under 0.2 electron followed the gradient poorly.", "Where the asymmetry is near 1, Vzz's sign and axis say little."]}, "run_times": {"this_property": ["r²SCAN single point with electric field gradients, 2 runs (12 atoms): 18 s (300 k-points) and 42 s (640 k-points) on 16 vCPUs.", "r²SCAN single point (12 atoms, 300 k-points): 33 s on 16 vCPUs (Intel Xeon).", "Together these used 25 vCPU-minutes."]}}